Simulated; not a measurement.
{"formula": "CsHgPuSe3", "space_group": "Cmcm", "property": "magnetic ground state among collinear orders", "method": {"name": "r²SCAN+rVV10", "program": "dft", "known_error": "On compounds of Ce, Yb and the actinides in our tests, it told rightly whether a magnet has a net moment or is an antiferromagnet in 29 of 41, and gave moments to 30 of 43 that have no magnetic order."}, "notes": ["The moments are spins alone, and a site's is that within a sphere whose radius is about 0.4 of its atom's shortest bond.", "A label such as Se1 counts that element's sites, in the structure's order.", "The values with spin–orbit coupling rest on a further run, with no atom moved and the spins started along c. All the others leave it out. A small change in an actinide's spin doesn't show that the coupling matters little.", "A partly filled 5f shell has several states in r²SCAN, and a calculation can end in one that is up to 0.1 eV per atom above the lowest, with another gap and another ranking of the magnetic orders.", "The moments on plutonium are the spins alone, without the orbital moment, which opposes the spin and is usually as large or larger. The real moments on plutonium, and their order, may be quite different, or they may vanish. With five 5f electrons plutonium's real moment is about 1 μB at most, and with six it is zero, so a larger spin here doesn't mean a larger real moment.", "r²SCAN puts the filled 5f levels of plutonium too high and the empty ones too low, so the real gap may be much wider than r²SCAN's."], "caution": "Some of these results are doubtful; see the notes after them.", "structure": {"cell": {"a": 4.316, "b": 15.777, "c": 11.178}, "sites": [["Cs", "4c", 0, 0.2563, 0.25], ["Hg", "4c", 0, 0.547, 0.25], ["Pu", "4a", 0, 0, 0], ["Se", "4c", 0, 0.9382, 0.25], ["Se", "8f", 0, 0.3761, 0.5444]], "relaxed_in": "r²SCAN+rVV10", "starting_structure": "a calculated one, made by putting other elements into a structure from the Materials Project or the Crystallography Open Database and relaxing it with the learned potential PET-OMat"}, "values": {"magnetic_order": "ferromagnetic", "kind_of_order_is_decided_in_this_method": false, "net_moment_μB_per_formula_unit": 5.0, "magnetisation_T": 0.31, "site_moments_μB": {"Pu": 4.86, "Se1": -0.04, "Se2": -0.05}, "with_spin_orbit": {"sizes_of_spin_moments_μB": {"Pu": 4.69}, "net_spin_moment_μB_per_formula_unit": 4.86}, "without_it_on_the_same_k_points": {"sizes_of_spin_moments_μB": {"Pu": 4.86}, "net_spin_moment_μB_per_formula_unit": 5.0}, "list_of_orders": [{"order": "parallel spins", "energy_meV_per_magnetic_atom": 0}, {"order": "spins opposed in none of the Pu–Pu pairs at 4.32 Å, none at 5.59 Å and all at 8.18 Å", "energy_meV_per_magnetic_atom": 0.0}, {"order": "spins opposed in none of the Pu–Pu pairs at 4.32 Å, half at 5.59 Å and all at 8.18 Å", "energy_meV_per_magnetic_atom": 3.8}, {"order": "spins opposed in none of the Pu–Pu pairs at 4.32 Å, half at 5.59 Å and none at 8.18 Å", "energy_meV_per_magnetic_atom": 3.8}, {"order": "spins opposed in none of the Pu–Pu pairs at 4.32 Å, all at 5.59 Å and all at 8.18 Å", "energy_meV_per_magnetic_atom": 7.4}]}, "ground_state": {"method": "r²SCAN+rVV10", "program": "dft", "energy_above_hull_meV_per_atom": 0}, "notes_on_the_results": {"notes": ["By their coarse meshes of k-points, the list's energies can be several meV off.", "The magnetic order is undecided, since the lowest states are too close to rank with confidence. One of them has opposed spins and no net moment, and the values are for another. The pairs that Se bridges at over 140° are Pu–Se–Pu at 5.59 Å (142°).", "This is the lowest state found from nine collinear starts. The list's distances and energies, per Pu, are from rougher runs with fewer k-points, on the structure relaxed from parallel spins. With the full k-points, and relaxed only where that promised a gain, the best other state lies within 0.1 meV per Pu of it. In the rougher runs, an opposed order at +3.8 meV per Pu has a gap in r²SCAN+rVV10 that is 0.23 eV wider than parallel spins'. The list leaves out further states, from +7.5 up."]}}